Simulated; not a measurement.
{"formula": "AtI", "space_group": "Cmcm", "property": "refractive index and optical absorption", "method": {"name": "r²SCAN with spin–orbit coupling, by independent particles, with the shift that would give HSE06's gap without the coupling, and without excitons, local fields or phonons", "program": "dft", "known_error": "In our tests it missed 15 measured gaps of compounds of Tl, Pb or Bi by 0.4 eV on average, mostly too low, and eight refractive indices were 4% too high."}, "notes": ["Each transition is smeared by 0.1 eV, which limits how well an onset is placed.", "Local fields would lower the index and the absorption most for light polarised perpendicular to its chains.", "The remaining notes are on the crystal's structure and ground state.", "Nearly all the compounds of At from which the hull is built are copies of like elements' compounds, so a missing competing phase is likelier than usual.", "Spin–orbit coupling, left out unless a result names it, is strong in At. In our r²SCAN tests it raised four astatides' formation energies by 0.2 eV per At atom, lowered KAtF₄'s by as much, and narrowed the astatides' gaps by up to 0.9 eV.", "The gap of a halide in r²SCAN+rVV10 is typically 25 to 35% too narrow, by our tests.", "With spin–orbit coupling a gap in r²SCAN+rVV10 is usually too narrow, so it needn't be nearer the real one than the gap without."], "caution": "Some of these results are doubtful; see the notes after them.", "structure": {"cell": {"a": 7.255, "b": 5.055, "c": 9.56}, "sites": [["At", "4a", 0, 0, 0], ["I", "4c", 0, 0.3577, 0.25]], "relaxed_in": "r²SCAN+rVV10", "starting_structure": "a guess, made by putting other elements into another crystal's structure, with its cell estimated from like compounds, by learned potentials and a fit to DFT's volumes"}, "values": {"refractive_index_at_long_wavelengths": 2.89, "electronic_permittivity": 8.33, "refractive_index_at_589_nm": 4.9, "refractive_index_at_589_nm_by_polarisation": {"along a": 2.21, "along b": 4.8, "along c": 6.64}, "birefringence_at_long_wavelengths": 1.617, "birefringence_at_589_nm": 4.421, "abbe_number": null, "onset_of_direct_absorption_at_1_per_μm_eV": 1.95, "onset_above_band_gap_eV": 0.58, "onset_of_direct_absorption_at_10_per_μm_eV": 2.05, "direct_absorption_at_589_nm_per_μm": 20, "efficiency_of_an_ideal_solar_cell_0.5_μm_thick_by_direct_absorption_percent": 15.3}, "ground_state": {"method": "r²SCAN+rVV10", "program": "dft", "energy_above_hull_meV_per_atom": 0, "magnetic_order": "none"}, "notes_on_the_results": {"notes": ["Every transition is moved up by 0.59 eV, which without the coupling would make the least direct gap 2.08 eV, as in HSE06. The coupling narrows r²SCAN's least direct gap by 0.13 eV, to 1.35 eV, which the shift makes 1.95 eV. It narrows r²SCAN's band gap by 0.38 eV, and the same change turns the 1.75 eV in HSE06 into 1.37 eV.", "The absorption at 589 nm is rough: near that height above the edge, a sum on this k-mesh without the coupling can give over three times the converged absorption. The absorption that is given below without the coupling is the converged one.", "All polarisations reach 1 per μm together, at 1.95 eV.", "Up to 9 eV, the mean ε₂, smoothed by 0.1 eV, has peaks of 18 at 2.3 eV and 11 at 3.8 eV.", "Light of 589 nm lies above the direct gap, so the index there is the real part of a complex one, which we haven't tested and which can change fast with the wavelength. The mean index doesn't rise from 656 nm to 486, where it is 3.97 and 2.87, so it has no Abbe number.", "Sunlight (AM1.5G) offers 34.0 mA/cm² above the band gap of 1.37 eV, of which a film 500 nm thick on a mirror, with no reflection at its front, absorbs 15.8 by direct transitions. With only the radiative loss of a perfect absorber with that gap, a film's efficiency would be 15.3%. With so indirect a gap a real film also absorbs with a phonon's help, as silicon does, and could be far more efficient.", "Without the coupling, by the same functional and shift, absorption would reach 1 per μm at 2.25 eV, which is 0.50 eV above its band gap of 1.75 eV; the spread between polarisations would be 0.13 eV; at 589 nm the absorption would be 0.03 per μm and the index 3.71; a film's efficiency would be 13.6%.", "The remaining notes are on the crystal's structure and ground state.", "Rough estimates put some other structures of this formula higher. They rest partly on a stored DFT result in the DFT code's r²SCAN, shifted by a fit to the scale of the DFT code's r²SCAN+rVV10, and partly on a structure that a learned potential relaxed, and DFT didn't."]}, "run_times": {"this_property": ["r²SCAN single point, 2 runs (4 atoms): 3 s (75 k-points) and 6 s (216 k-points) on 4 vCPUs (AMD EPYC).", "r²SCAN single point with band energies, 5 runs (4 atoms, 75 k-points): from 4 s (bands at 9 k-points) to 8 s (bands at 32 k-points) on 4 vCPUs (AMD EPYC), summing to 32 s.", "HSE06 single point with band energies (4 atoms, 108 k-points, bands at 11 k-points): 21 s on 16 vCPUs (AMD EPYC).", "r²SCAN+SOC single point with band energies (4 atoms, 75 k-points, with a search for the band edges over many further k-points): 79 s on 16 vCPUs (AMD EPYC).", "r²SCAN+SOC single point with independent-particle optics (4 atoms, 256 k-points, 6,912-point k-mesh for the optics, 60 empty bands): 12 min on 32 vCPUs (AMD EPYC).", "r²SCAN single point with independent-particle optics (4 atoms, 256 k-points, 6,912-point k-mesh for the optics, 30 empty bands): 1.7 min on 16 vCPUs (AMD EPYC).", "r²SCAN single point with independent-particle optics (4 atoms, 96 k-points, 30 empty bands, k·p interpolation between the k-points): 3.1 min on 4 vCPUs (AMD EPYC).", "Together these used 7.8 vCPU-hours."]}}